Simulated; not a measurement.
{"formula": "In2O3", "space_group": "Pbcn", "property": "vacancy", "of": {"defect": "In vacancy", "charge": 0}, "method": {"name": "r²SCAN supercell, relaxed in a fixed cell", "program": "dft", "known_error": "In 25 pure metals the vacancy's energy was 0.3 eV from the measured one on average and up to 1.1 eV off, and five vacancies other than O's in compounds with a gap were 0.2 to 1.1 eV too low; no alloy or metallic compound was checked, and of magnetic compounds only two oxides, whose O vacancies were 0.3 and 0.9 eV too high."}, "notes": ["Those differ slightly, which adds to the error of any difference between the runs, and can by itself fail a check.", "It is in a supercell of 80 atoms that repeats every 11.0 Å.", "In the compound the chemical potential of In is at most its element's, and wherever it is lower, the vacancy costs less by as much.", "Only the neutral defect was calculated, though in a crystal with a gap a charged one may cost less.", "The remaining notes are on the crystal's structure and ground state.", "The gap of an oxide of Zn, Cd, In or tetravalent Sn in r²SCAN is often half the real one."], "caution": "The crystal's structure or ground state is in some doubt; see the notes after the results.", "values": {"formation_energy_with_its_atom_put_in_its_element_eV": 8.45, "the_same_with_no_atom_moved_eV": 10.29, "element_as": "tetragonal In (space group I4/mmm)", "change_of_net_moment_muB": 1.0}, "structure": {"cell": {"a": 7.974, "b": 5.516, "c": 5.611}, "sites": [["In", "8d", 0.1146, 0.2475, 0.0288], ["O", "4c", 0, 0.9573, 0.25], ["O", "8d", 0.1508, 0.3903, 0.3955]], "relaxed_in": "r²SCAN", "starting_structure": "a calculated one from the Materials Project"}, "ground_state": {"method": "r²SCAN", "program": "dft", "energy_above_hull_meV_per_atom": 39, "magnetic_order": "none"}, "notes_on_the_results": {"notes": ["Relaxing moves the nearest atoms: 6 O by between 0.57 Å inwards and 0.30 Å outwards. That counts only the distance from the site, and the whole move is up to 1.09 Å. The distances that shorten by 0.4 Å or more, to under 3.6 Å, are 1 O–O from 2.93 to 1.33 Å, 1 In–O from 3.41 to 2.86 Å, 1 In–O from 3.41 to 2.99 Å, 1 In–O from 4.21 to 3.42 Å, 1 In–O from 4.46 to 3.45 Å and 1 O–O from 3.57 to 3.07 Å.", "The crystal's gap in r²SCAN is 1.58 eV, and the vacancy leaves 2.0 electrons in it, about 0.4 eV above the valence band. Its empty levels lie down to about 0.2 eV under the conduction band, and further filled levels lie up to about 0.3 eV above the valence band.", "A learned potential (PET-OMat) gave DFT its first guess. It also pushed the atoms around this vacancy to look for other minima, and the lowest that it reached in that way led DFT to the form that counts. Such a search can miss a still lower one. Four further starting structures for DFT had a new bond between two of the vacancy's anions. Those gave no clearly lower form. Also relaxed: the same site from a starting structure with bonded anions, 0.83 eV higher (its largest move is O's 1.68 Å, its shortest new contact is O–O at 1.34 Å and its highest filled level lies about 0.7 eV above the valence band); the same site from its first guess, 0.98 eV higher (its largest move is O's 0.38 Å); the same site from a starting structure with bonded anions, 1.32 eV higher (its largest move is O's 1.54 Å, its shortest new contact is O–O at 1.33 Å and its highest filled level lies about 0.6 eV above the valence band); the same site from a starting structure with bonded anions, 1.38 eV higher; the same site from a starting structure with bonded anions, 1.97 eV higher.", "The remaining notes are on the crystal's structure and ground state.", "The crystal lies 39 meV per atom above another structure of this formula, a measured one (COD 2310009) in space group Ia-3."]}, "run_times": {"this_property": ["The learned potential PET-OMat, relaxations of a supercell with a vacancy (79 atoms, 1 defect position): 52 s on 16 vCPUs (AMD EPYC).", "r²SCAN relaxation in a fixed cell, 15 runs (8 k-points): from 36 s (80 atoms, 5 steps) to 3.5 min (79 atoms, spin-polarised, 12 steps) on 16 vCPUs (AMD EPYC), summing to 24 min.", "r²SCAN single point, 16 runs (79 atoms, spin-polarised): from 46 s (8 k-points) to 88 s (16 k-points) on 16 vCPUs (AMD EPYC), summing to 16 min.", "r²SCAN single point, 2 runs (20 atoms): 14 s (32 k-points) and 17 s (64 k-points) on 4 vCPUs (AMD EPYC).", "r²SCAN single point, 2 runs (79 atoms, 8 k-points, spin-polarised): 2.6 to 5.2 min each on 16 vCPUs (AMD EPYC).", "Together these used 13 vCPU-hours.", "Its runs, timed or not, include those on the perfect crystal, but not any shared ones behind its element's energy."]}}